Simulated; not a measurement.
{"formula": "TiMo2Ga2", "space_group": "P4/mbm", "property": "orbital make-up of the electronic states", "method": {"name": "r²SCAN, with Löwdin's projections of the states", "program": "our DFT code", "known_error": "In our tests on 61 crystals, our DFT code and VASP agreed within 0.05 eV on a centre and 1 point on a share nine times in ten, but another choice of orbitals often changes a share by 10 to 60% of itself, and typically moves a centre by 0.1 eV, or by 0.3 for an early metal's d and 0.7 for a metal's p."}, "notes": ["Our DFT code projects the states on free atoms' orbitals, made orthogonal by Löwdin's method, and our own script averages over energy, so counts and shares are approximate.", "A shell's centre is the mean energy of the middle 80% of its filled states, over all its element's atoms, and its marks are the means around their 10% and 90% points. Its count includes its share of the bonds, so a formally empty shell has one too.", "Energies are from the Fermi level, and states are counted down to −17 eV. A shell may have gaps between its marks, so its centre is a mean and needn't be a level. Weight in a distant band can pull a mark far out, and the centre too.", "Densities of states are of both spins, and are converged to about 5%, except beside narrow peaks and in dips. Those at the Fermi level are averaged over about 0.1 eV, so beside a steep edge they take in its tail.", "The rest of the states lies in shells that aren't named, such as most elements' outer s, or in no orbital, as between the atoms. Most metals' empty p shells aren't projected on, so their neighbours' counts and shares take in part of that weight."], "structure": {"cell": {"a": 6.69, "c": 3.422}, "sites": [["Ti", "2a", 0, 0, 0], ["Mo", "4h", 0.1736, 0.6736, 0.5], ["Ga", "4g", 0.3718, 0.8718, 0]], "relaxed_in": "r²SCAN", "starting_structure": "a calculated one from the Alexandria database"}, "values": {"filled_shells": {"Ti 3d": {"electrons_per_atom": 2.7, "centre_eV": -1.84, "lower_mark_eV": -4.4, "upper_mark_eV": -0.7}, "Mo 4d": {"electrons_per_atom": 5.5, "centre_eV": -2.28, "lower_mark_eV": -5.2, "upper_mark_eV": -0.8}, "Ga 4s": {"electrons_per_atom": 1.0, "centre_eV": -7.58, "lower_mark_eV": -9.6, "upper_mark_eV": -4.4}, "Ga 4p": {"electrons_per_atom": 2.3, "centre_eV": -3.45, "lower_mark_eV": -7.0, "upper_mark_eV": -1.7}}, "states_at_the_fermi_level_per_eV_per_atom": 0.37, "mean_states_per_eV_per_atom_in_ranges_from_the_fermi_level": {"−1.5 to 0 eV": 0.6, "−0.3 to 0 eV": 0.33, "0 to 0.3 eV": 0.35, "0 to 1.5 eV": 0.72}, "shares_at_the_fermi_level_percent": {"Mo 4d": 62, "Ti 3d": 31, "Ga 4p": 4, "the rest": 2}, "states_at_the_fermi_level_per_eV_per_atom_of_its_element": {"Ti 3d": 0.58, "Mo 4d": 0.57, "Ga 4s": 0.002, "Ga 4p": 0.033}}, "ground_state": {"method": "r²SCAN", "program": "our DFT code", "energy_above_hull_meV_per_atom": 75, "magnetic_order": "none"}, "notes_on_the_results": {"notes": ["Within 1.5 eV of the Fermi level the density of states, per eV and atom and averaged over about 0.1 eV, is highest (1.12) at −1.05 eV. Within 1.5 eV of the Fermi level it is lowest (0.25) at −0.40 eV."]}, "run_times": {"this_property": ["Our DFT code, r²SCAN single point with density of states (10 atoms, 360 k-points, 1,900-point k-mesh for the density of states): 18 s on 16 vCPUs (AMD EPYC)."]}}